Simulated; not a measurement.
{"formula": "BaMg(CO3)2", "space_group": "R-3", "property": "point defect", "of": {"defect": "Li on Mg's site"}, "method": {"name": "HSE06 supercell at one k-point, with the atoms held where r²SCAN left them after a search in PBEsol, and corrected for its size", "program": "VASP 6.6.1, with our DFT code for the band gap and the permittivities, and pydefect 0.10.1 for the correction", "known_error": "Only two deep acceptors' levels were checked, which were 0.06 and 0.13 eV deeper than measured; it binds localised holes less deeply than our study in r²SCAN, by up to 2 eV in the widest gaps."}, "notes": ["Charges from +1 to −1 were calculated, in a supercell of 60 atoms whose images lie 9.5 Å apart. There, at one mean-value k-point, away from Γ, VASP relaxed eight defect structures with PBEsol, and then, with r²SCAN, the best at each charge that the defect held. A relaxation stops, often at its first step in the second functional, once it is predicted to gain under 4 meV more in the first or 8 meV in the second, and that gain is counted. One that runs out of steps may have up to 50 meV left. The size correction (after Kumagai and Oba) uses a static permittivity of 9.2 to 12.8 by axis.", "Only the nearest neighbours are listed, so longer bonds may be left out.", "The remaining notes are on the crystal's structure and ground state.", "The gap in r²SCAN is typically 20 to 30% too narrow, by our tests."], "caution": "Some of these results are doubtful; see the notes after them.", "structure": {"cell": {"a": 5.031, "c": 16.669}, "sites": [["Ba", "3a", 0, 0, 0], ["Mg", "3b", 0, 0, 0.5], ["C", "6c", 0, 0, 0.2395], ["O", "18f", 0.0408, 0.4908, 0.9083]], "relaxed_in": "r²SCAN", "starting_structure": "a calculated one from the Alexandria database"}, "values": {"host_band_gap_eV": 6.25, "stable_charges": [0, -1], "further_charges_may_be_stable": true, "transition_levels": [{"charges": "0/-1", "above_valence_band_eV": null, "below_conduction_band_eV": null}]}, "ground_state": {"method": "r²SCAN", "program": "our DFT code", "energy_above_hull_meV_per_atom": 2, "magnetic_order": "none"}, "notes_on_the_results": {"notes": ["VASP then ran HSE06 on two of the defect's structures and on the perfect cell, with the atoms held. Those are the states that were stable in r²SCAN or might become so, and the hybrid hasn't tested any other charge. The valence-band top is the perfect cell's highest level, moved by r²SCAN's step from its k-point to the true top, and the gap of 6.3 eV is HSE06's by our DFT code.", "As the Fermi level rises through the gap, the defect's charge goes from 0 to −1. (0/−1) isn't settled: at a charge of 0, the study in r²SCAN, with self-interaction taken out, traps its hole, and the hybrid binds it less than that study does, and by under 0.6 eV if at all, on a structure from that study. It isn't known whether the defect can turn positive.", "Counting from the valence-band top, the study from r²SCAN's energies, in the same gap, has (0/−1) at 1.44 eV. That study's energy at a charge of 0 isn't plain r²SCAN's, whose self-interaction tends to spread a carrier. The trapped hole's energy is taken from its orbital, as calculated in the same structure without that carrier.", "At a charge of −1, it has 6 O at 2.10 to 2.16 Å, where Mg had 6 O at 2.06 Å.", "With self-interaction taken out, the study in r²SCAN traps a hole 1.44 eV from the valence-band top, at a charge of 0. Methods can differ by half an eV or more on such a carrier, even on one structure.", "These further numbers aren't settled. A state at a charge of 0 isn't counted, since a carrier is bound less than in r²SCAN with its self-interaction taken out. If it is counted, then by HSE06's own states, at 0 and −1, (0/−1) lies 0.33 eV above the valence-band top.", "No starting structure put a second hole into the first one's distortion, so a state with two may lie lower than any here, which would deepen its level or add one.", "HSE06 often makes so wide a gap too narrow, by a few tenths of an eV or, in the widest, by over 2 eV, so levels may lie further from one edge or both than is given, and one just inside the true gap may be missed.", "Another form of this crystal is 1 meV per atom lower, so this one may be unstable to a distortion that this supercell can't hold."]}, "run_times": {"this_property": ["Our DFT code, r²SCAN single point, 2 runs (10 atoms): 4 s (81 k-points) and 7 s (320 k-points) on 4 vCPUs (Intel Xeon).", "Our DFT code, HSE06 single point (10 atoms, 50 k-points): 8 s on 16 vCPUs (AMD EPYC).", "Our DFT code, r²SCAN single point with band energies (10 atoms, 196 k-points, bands at 4 k-points): 7 s on 4 vCPUs (Intel Xeon).", "Our DFT code, r²SCAN DFPT Γ-point phonons, permittivity and Born charges with their ground state (10 atoms, 81 k-points, further k-points of its own for the field's response): 10 s on 16 vCPUs (AMD EPYC).", "pydefect, finite-size charge corrections, 13 runs: 2 to 4 s each on 4 vCPUs, summing to 35 s.", "Its runs, timed or not, include those on the perfect crystal, and the semilocal search for the defect's structures."]}}